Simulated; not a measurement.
{"formula": "Mn2Pt8Zn", "space_group": "C2/m", "property": "plasma frequency and Fermi velocity", "method": {"name": "r²SCAN", "program": "The DFT code and BoltzTraP2 26.3.1", "known_error": "In our tests on 28 metals, its plasma frequencies missed the measured ones by 13% in the median and were mostly too high, most of all in the magnets Fe and FeSn, at 1.7 and 2.6 times the measured."}, "notes": ["BoltzTraP2 interpolated the bands from 2740 irreducible k-points. The sums over the Fermi surface are at 300 K, without spin–orbit coupling. The plasma frequency is Drude's, unscreened. All electrons are taken to have one mean free path λ, which isn't calculated. Correlations that make electrons heavier are left out.", "These are the figures of the magnetic order that is given, and can change much with that order.", "The remaining notes are on the crystal's structure and ground state.", "r²SCAN can give a metal moments that are too large, or that the real one lacks, and can choose the wrong order."], "values": {"plasma_frequency_eV": 2.82, "rms_fermi_velocity_1e5_m_per_s": 2.46, "resistivity_times_mean_free_path_1e-16_ohm_m2": 19.2, "lowest_plasma_frequency_eV": 2.67, "highest_plasma_frequency_eV": 2.99, "resistivity_times_mean_free_path_along_best_axis_1e-16_ohm_m2": 16.7, "resistivity_times_mean_free_path_along_worst_axis_1e-16_ohm_m2": 21.8}, "structure": {"cell": {"a": 14.023, "b": 3.931, "c": 6.201, "beta": 105.83}, "sites": [["Mn", "4i", 0.2739, 0, 0.3559], ["Pt", "4i", 0.0955, 0, 0.4531], ["Pt", "4i", 0.18, 0, 0.9158], ["Pt", "4i", 0.3606, 0, 0.8091], ["Pt", "4i", 0.4539, 0, 0.2743], ["Zn", "2a", 0, 0, 0]], "relaxed_in": "r²SCAN", "starting_structure": "a calculated one from the Alexandria database"}, "ground_state": {"method": "r²SCAN", "program": "dft", "energy_above_hull_meV_per_atom": 73, "magnetic_order": "antiferromagnetic"}, "notes_on_the_results": {"notes": ["The plasma frequency is 2.99 eV at 6° from [10−1], 2.80 along b and 2.67 at 27° from the normal to the ab plane, with a root mean square of 2.82. On their own k-mesh, these sums have 0.75 states per eV and atom at the Fermi level.", "The resistivity times λ is 16.7 × 10⁻¹⁶ Ω m² along b, 19.8 at 15° from a and 21.8 at 15° from the normal to the ab plane, with a harmonic mean of 19.2."]}, "run_times": {"this_property": ["r²SCAN single point with band energies, 13 runs (11 atoms, 600 k-points, spin-polarised): from 72 s (bands at 474 k-points) to 4.0 min (bands at 457 k-points) on 16 vCPUs (Intel Xeon), summing to 34 min.", "BoltzTraP2, band interpolation and Boltzmann transport, 4 runs (11 atoms, 16 bands): from 5 s (128 irreducible k-points) to 42 s (2,740 irreducible k-points) on 4 vCPUs (AMD EPYC), summing to 60 s.", "Together these used 9.2 vCPU-hours."]}}